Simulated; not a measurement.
{"formula": "SrSO4", "space_group": "Pnma", "property": "relaxed structure and ground state", "method": {"name": "BLYP", "program": "dft", "in_general": "The crystal is relaxed with density functional theory in a plane-wave PAW code, using BLYP, a GGA functional, with spin. DFT starts from a learned potential's guess (PET-MAD or PET-OMat) where that lies near the starting structure, and from the starting structure too where the guess goes far. A few collinear magnetic orders are tried wherever a moment survives, and the relaxation keeps the starting symmetry unless such an order lowers it. All this is at 0 K, for perfectly ordered crystals, without zero-point energy, spin–orbit coupling, a Hubbard U or long-range dispersion forces."}, "structure": {"cell": {"a": 8.528, "b": 5.561, "c": 7.033}, "sites": [["Sr", "4c", 0.1849, 0.25, 0.1571], ["S", "4c", 0.059, 0.25, 0.6817], ["O", "4c", 0.188, 0.25, 0.5375], ["O", "4c", 0.4014, 0.25, 0.9073], ["O", "8d", 0.0758, 0.0296, 0.8068]], "relaxed_in": "BLYP", "starting_structure": "a measured one from the Crystallography Open Database", "before_relaxation": {"space_group": "Pnma", "cell": {"a": 8.355, "b": 5.346, "c": 6.867}, "sites": [["Sr", "4c", 0.1839, 0.25, 0.1582], ["S", "4c", 0.062, 0.25, 0.685], ["O", "4c", 0.1929, 0.25, 0.5418], ["O", "4c", 0.4048, 0.25, 0.9077], ["O", "8d", 0.0778, 0.0256, 0.8107]]}}, "values": {"volume_Å3_per_atom": 13.9, "density_g_per_cm3": 3.66, "formation_energy_eV_per_atom": -2.154, "band_gap_eV": 5.74, "least_direct_gap_eV": 5.82, "magnetic_order": "none"}, "measured": ["Measured at an unlisted temperature: a = 8.355 Å, b = 5.346 Å and c = 6.867 Å (Jacobsen et al., The Canadian Mineralogist 36, 1053, 1998; COD 9004483). The relaxed volume is 8.7% larger. In the measured cell, the relaxed fractional coordinates put every atom within 0.05 Å of its measured place."], "notes_on_the_results": {"notes": ["Relaxed SrSO₄: space group Pnma, 24 atoms in the primitive cell, 13.90 Å³ per atom, 3.66 g/cm³", "Neighbours: Sr has 10 O at 2.55 to 3.10 Å [2 more O at 3.37 Å]. S has 4 O (1 at 1.48, 1 at 1.50 and 2 at 1.52 Å). O1 has 1 S at 1.50 Å and 3 Sr (1 at 2.68 and 2 at 3.10 Å). O2 has 1 S at 1.48 Å and 1 Sr at 2.55 Å. O3 has 1 S at 1.52 Å and 3 Sr (1 at 2.73, 1 at 2.77 and 1 at 2.91 Å).", "Formation energy: −2.154 eV per atom, from fcc Sr (space group Fm-3m), orthorhombic S₈ (space group Fddd) and O₂ molecules.", "Magnetism: no moments survive from a start with parallel spins.", "Band gap (BLYP): 5.74 eV, indirect, from a point near k = (0, 0, 0.33) to Γ. At their nearest, the two edges' k-points lie 0.30 Å⁻¹ apart. The least direct gap is 5.82 eV, at Γ. Here k is in the reciprocal axes of the conventional cell."]}, "run_times": {"this_calculation": ["BLYP single point, 2 runs (24 atoms): 12 s (120 k-points) and 13 s (36 k-points, spin-polarised) on 4 vCPUs (Intel Xeon).", "BLYP relaxation (24 atoms, 36 k-points, 10 steps): 53 s on 4 vCPUs (Intel Xeon).", "BLYP single point with band energies (24 atoms, 36 k-points, bands at 56 k-points): 9 s on 16 vCPUs (Intel Xeon).", "BLYP single point with band energies, 2 runs (24 atoms, 36 k-points): 17 s (bands at 25 k-points) and 31 s (bands at 13 k-points) on 4 vCPUs (Intel Xeon).", "Together these used 11 vCPU-minutes."]}}